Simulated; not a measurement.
{"formula": "Nb4AuC2S", "space_group": "P-6m2", "property": "optical response and colour of a metal", "method": {"name": "r²SCAN", "program": "dft", "known_error": "In our tests on 21 metals, its reflectance near 633 nm missed the measured one by 4 percentage points in the median, but by 19 to 28 in copper, TiN and AuAl₂, and in an earlier test by 38 in VN."}, "notes": ["The spectrum is that of independent particles, without local fields or spin–orbit coupling. The free electrons' damping isn't calculated, but taken as 0.1 eV. The transitions between bands are smeared by 0.1 eV, and their lifetimes, which would smooth peaks and dips, are left out.", "A reflectance is a flat surface's at normal incidence, and the colour is that of its mirror reflection in daylight. They and ε are means over polarisations. The film is free-standing and has that mean ε, and the sunlight is AM1.5G. The sphere is far smaller than the wavelength, and a value for a range is a mean over photon energy. The dip is the lowest clear local minimum from 390 to 750 nm, and its place is only rough.", "The lowest plasmon is taken as the first energy at which ε₁ rises through zero with an ε₂ under 2, or under 5 if that zero is sharp. The strongest peak of energy loss can lie far higher. Over 8 eV ε₁ often grazes zero, so the plasmon can be many eV wide, and another zero could have counted. Its energy hasn't been tested against measurement."], "structure": {"cell": {"a": 3.265, "c": 12.454}, "sites": [["Nb", "2g", 0, 0, 0.3585], ["Nb", "2h", "1/3", "2/3", 0.1771], ["Au", "1a", 0, 0, 0], ["C", "2i", "2/3", "1/3", 0.2631], ["S", "1d", "1/3", "2/3", 0.5]], "relaxed_in": "r²SCAN", "starting_structure": "a calculated one from the Open Quantum Materials Database"}, "values": {"unscreened_plasma_energy_of_free_electrons_eV": 3.67, "least_unscreened_plasma_energy_over_polarisations_eV": 2.77, "polarisation_of_plasmon_and_onset": "across c", "lowest_plasmon_eV": 20.63, "interband_onset_eV": null, "reflectance_percent": {"450 nm": 49, "550 nm": 52, "633 nm": 57, "650 nm": 59}, "permittivity_at_633_nm": {"ε1": -4.3, "ε2": 18}, "dip_in_reflectance": {"wavelength_nm": 470, "reflectance_percent": 47}, "interband_ε2": {"0.5 eV": 50, "0.75 eV": 70, "1 eV": 67, "1.25 eV": 46, "1.5 eV": 30, "2 eV": 18, "3 eV": 16, "5 eV": 9.7}, "plasmonic_quality_−ε1/ε2_at_633_nm": 0.23, "colour_CIELAB": {"L*": 78, "a*": 2, "b*": 4, "C*": 5}, "sunlight_absorbed_by_an_opaque_piece_percent": 39, "daylight_through_a_10_nm_film_percent": 26, "width_of_hyperbolic_range_eV": 0.0, "absorption_of_a_small_sphere_in_water_um2_per_um3": {"400 to 700 nm": 15, "700 to 1350 nm": 3.9}, "mean_interband_ε2_from_800_to_2500_nm": 55}, "ground_state": {"method": "r²SCAN", "program": "dft", "energy_above_hull_meV_per_atom": 0, "magnetic_order": "none"}, "notes_on_the_results": {"notes": ["The free electrons' plasma energy is 3.67 eV (4.0 across c and 2.8 along c). The plasmon is given for light polarised across c, where the crystal conducts best. That polarisation's ε₁ first rises through zero at 0.53 eV, but with an ε₂ of 47 that is too damped to count as a plasmon. The lowest zero that is sharp, or has little loss, is the plasmon at 20.63 eV.", "Up to 8 eV, the mean ε₂ of the transitions between bands has local peaks of 68 at 0.8 eV and 11 at 4.5 eV. For light polarised across c, the ε₂ of the transitions between bands is already over 1 at 0.3 eV, the lowest energy that is looked at, so no onset is given. A clear window, in which it stays under 1 just above the plasmon, is looked for only where the plasmon lies under 5 eV.", "Between 0.5 and 5 eV, a small sphere of it in water absorbs with its most prominent peak at 3.72 eV, where its cross-section for each volume is 43 μm² per μm³ and ε is −0.95 + 7.0i for the polarisation that absorbs most. The sphere's plasmon needs ε₁ near −3.5 and a small ε₂.", "From 2.80 eV to 3.78 eV, ε₁ is negative for one polarisation and positive for another, and that is the widest of several such stretches. But to count as hyperbolic it has to be larger in size than ε₂ in both, and no such range is 0.05 eV wide. Within that stretch it comes nearest at 3.00 eV, where ε is −4.9 + 17i across c and 3.6 + 14i along c."]}, "run_times": {"this_property": ["r²SCAN single point with independent-particle optics (8 atoms, 676 k-points, 100 bands, k·p interpolation between the k-points): 68 s on 4 vCPUs (AMD EPYC)."]}}